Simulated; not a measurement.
{"formula": "La4FeO8", "space_group": "Cmmm", "property": "relaxed structure and formation energy", "method": {"name": "r²SCAN+U (U = 2.5 eV on Fe)", "program": "dft", "known_error": "On oxides and halides with a U in our tests, it missed measured formation enthalpies by 0.03 eV per atom and volumes by 1% on average. Its competing phases and elements may have used any of our builds. Put on one zero, their energies agreed within 0.13 meV per atom in nine of ten, but about one magnetic run in fifty ended in another state."}, "notes": ["A learned potential took the relaxation's first steps, and DFT finished it. No distortion of lower symmetry was looked for, except any that an order of spins or orbitals brings, so the crystal may be unstable against one.", "The hull is built from a list of measured and predicted phases of these elements, in the same method. Most of those were relaxed by a learned potential and then loosely by DFT, which in a few left the potential's cell as it was.", "The energies of the metals with a U, and of O₂, F₂ and Cl₂, each have a shift that is fitted to measured formation enthalpies.", "A label such as La1 counts that element's sites, in the structure's order.", "The formation energy is relative to double hcp La, Fe's fitted energy and O₂'s fitted energy.", "Our list of phases has no other structure of this formula, so none was compared.", "The relaxed crystal is itself among the listed phases, one from the Materials Project.", "Its gap is called direct or indirect in the zone of the magnetic cell, which is twice as large as the crystal's primitive cell and folds its bands.", "In our tests on oxides, the gap in r²SCAN with a U missed measured ones by 0.5 eV on average, and was about as often too wide as too narrow.", "r²SCAN+U can choose the wrong magnetic order, or give one to a crystal that really has none."], "caution": "Some of these results are doubtful; see the notes after them.", "values": {"formation_energy_eV_per_atom": -3.212, "energy_above_hull_meV_per_atom": 82, "band_gap_eV": 2.38, "gap_is_direct": false, "least_direct_gap_eV": 2.42, "density_g_per_cm3": 6.73, "volume_Å3_per_atom": 14.04, "magnetic_order": "antiferromagnetic", "kind_of_order_is_decided_in_this_method": true, "net_moment_μB_per_formula_unit": 0.0, "dimensions_of_bonding": 3, "is_polar": false, "nearest_neighbours_Å": {"Fe–O": 1.8, "La–O": 2.29}, "neighbours": {"La1": "9 O at 2.46 to 2.74 Å", "La2": "9 O (1 at 2.29 and 8 at 2.60 to 2.72 Å)", "Fe": "6 O (4 at 1.80 and 2 at 2.27 Å) [FeO₆ octahedron, uneven bonds]", "O1": "1 Fe at 2.27 Å and 5 La (1 at 2.46, 2 at 2.69 and 2 at 2.70 Å)", "O2": "5 La (1 at 2.29, 2 at 2.72 and 2 at 2.74 Å)", "O3": "1 Fe at 1.80 Å and 4 La (2 at 2.56 and 2 at 2.60 Å)"}, "shortest_distances_of_other_pairs_Å": {"La–Fe": 3.18, "La–La": 3.54}, "lowest_mixture_of_other_formulas": [{"formula": "La2O3", "space_group": "P-3m1", "share_of_atoms": 0.385, "formation_energy_eV_per_atom": -3.771, "structure_is_from": "the Materials Project"}, {"formula": "LaFeO3", "space_group": "Pnma", "share_of_atoms": 0.385, "formation_energy_eV_per_atom": -2.848, "structure_is_from": "the Materials Project"}, {"formula": "La2O2(O2)", "space_group": "C2/m", "share_of_atoms": 0.231, "formation_energy_eV_per_atom": -3.24, "structure_is_by_analogy": true}], "energy_above_that_mixture_meV_per_atom": 82}, "structure": {"cell": {"a": 5.289, "b": 12.988, "c": 5.312}, "sites": [["La", "4i", 0, 0.3638, 0], ["La", "4j", 0, 0.1373, 0.5], ["Fe", "2a", 0, 0, 0], ["O", "4i", 0, 0.1744, 0], ["O", "4j", 0, 0.3135, 0.5], ["O", "8o", 0.2431, 0, 0.2383]], "relaxed_in": "r²SCAN+U (U = 2.5 eV on Fe)", "before_relaxation": {"source": "a calculated one from the Alexandria database", "space_group": "Cmmm", "cell": {"a": 5.329, "b": 12.976, "c": 5.355}, "sites": [["La", "4i", 0, 0.3637, 0], ["La", "4j", 0, 0.1374, 0.5], ["Fe", "2a", 0, 0, 0], ["O", "4i", 0, 0.1746, 0], ["O", "4j", 0, 0.3127, 0.5], ["O", "8o", 0.245, 0, 0.2395]]}}, "notes_on_the_results": {"notes": ["Through its 9 O, La1 shares faces with 5 La and 2 Fe, edges with 4 La, and corners with 8 La and 1 Fe. Through its 9 O, La2 shares faces with 5 La and 2 Fe, edges with 4 La, and corners with 8 La. Through its 6 O, Fe shares faces with 8 La, and corners with 2 La.", "Occupations of the d shells' natural orbitals, out of 1 for each spin, with U = 2.5 eV on Fe: Fe, majority 0.99 × 3, 0.98, 0.67 and minority 0.44, 0.29, 0.20, 0.17 × 2.", "The electrons with a U may settle in several states, and this is the lowest that a search found in this cell."]}, "run_times": {"relaxation_and_ground_state": ["The learned potential PET-OMat, first guess at the structure, which DFT may not use (13 atoms): 16 s on 4 vCPUs (AMD EPYC).", "r²SCAN+U single point, 14 runs: from 8 s (13 atoms, 75 k-points, light settings) to 27 s (13 atoms, 200 k-points, spin-polarised) on 4 vCPUs (AMD EPYC), summing to 3.7 min.", "r²SCAN+U single point, 6 runs (spin-polarised): from 8 s (26 atoms, 45 k-points, light settings) to 23 s (26 atoms, 150 k-points) on 16 vCPUs (AMD EPYC), summing to 74 s.", "r²SCAN+U search for the lowest filling of the orbitals, 2 runs (spin-polarised, light settings): 13 s (26 atoms, 9 k-points) and 14 s (13 atoms, 3×3×3 k-mesh) on 4 vCPUs (AMD EPYC).", "r²SCAN+U relaxation (13 atoms, 75 k-points, spin-polarised, 7 steps): 16 s on 16 vCPUs (AMD EPYC).", "r²SCAN+U single point with band energies, 2 runs (26 atoms, 150 k-points, spin-polarised): 45 s (bands at 81 k-points) and 48 s (bands at 45 k-points) on 16 vCPUs (AMD EPYC).", "Together these used 66 vCPU-minutes."]}}